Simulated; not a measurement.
{"formula": "Co4PdPt4", "space_group": "I4/mmm", "property": "Bader charges", "method": {"name": "r²SCAN, with Bader's analysis of the density", "program": "our DFT code", "known_error": "In our tests on over 100 crystals, our DFT code's and VASP's mean charges of an element differed by 0.01 e in the median, and by about 0.3 e at most, in perchlorates, where our DFT code's match a calculation with all the electrons."}, "notes": ["A Bader charge is not an oxidation state: in a salt it's usually smaller, and in an alloy it also counts how the atoms share the space.", "Our own script averages the atoms' charges, and gives any maximum of the density on a bond between two like atoms of a non-metal or metalloid to those atoms.", "Electrons between the atoms, as in an electride, count as an atom's unless the density has a maximum there.", "The values leave out spin–orbit coupling.", "The remaining notes are on the crystal's structure and ground state.", "r²SCAN puts the magnetic metals Cr, Fe and Co too low in energy beside many of their compounds, so one that has been made can seem unstable, most of all where that element is among its competing phases.", "r²SCAN can give a metal moments that are too large, or that the real one lacks, and can choose the wrong order."], "structure": {"cell": {"a": 7.971, "c": 3.82}, "sites": [["Co", "8i", 0.3522, 0, 0], ["Pd", "2a", 0, 0, 0], ["Pt", "8h", 0.3297, 0.3297, 0]], "relaxed_in": "r²SCAN", "starting_structure": "a calculated one from the Alexandria database"}, "values": {"mean_charges_e": {"Co": 0.42, "Pd": -0.03, "Pt": -0.42}, "mean_basin_volumes_Å3": {"Co": 10.3, "Pd": 14.2, "Pt": 16.5}}, "ground_state": {"method": "r²SCAN", "program": "our DFT code", "energy_above_hull_meV_per_atom": 56, "magnetic_order": "ferromagnetic"}, "run_times": {"this_property": ["Our DFT code, r²SCAN single point with Bader charges (9 atoms, 1,296 k-points, spin-polarised): 38 s on 16 vCPUs (AMD EPYC)."]}}